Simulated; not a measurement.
{"formula": "Mg5HfPt6", "space_group": "Cmmm", "property": "electric field gradients and quadrupole couplings", "method": {"name": "r²SCAN", "program": "dft", "known_error": "These runs use's own PAW data, which differ from the ground state's."}, "notes": ["The gradients are for atoms at rest. Vzz is the tensor's principal value of largest size. A coupling is the size of eQVzz/h, for the isotope's tabulated quadrupole moment Q (Stone, IAEA, INDC(NDS)-0833, 2021). A site's number counts its element's sites in the structure's order.", "Spin–orbit coupling is left out, which can move the gradients at and beside Hf and Pt. In our tests it moved some heavy elements' by next to nothing, and Bi's in Bi₂Se₃ by over half."], "caution": "Some of these results are doubtful; see the notes after them.", "structure": {"cell": {"a": 4.247, "b": 12.647, "c": 7.137}, "sites": [["Mg", "2a", 0, 0, 0], ["Mg", "4i", 0, 0.3355, 0], ["Mg", "4j", 0, 0.3276, 0.5], ["Hf", "2d", 0, 0, 0.5], ["Pt", "4l", 0, 0.5, 0.2558], ["Pt", "8n", 0, 0.1666, 0.2483]], "relaxed_in": "r²SCAN", "starting_structure": "a calculated one from the Alexandria database"}, "values": {"sites": {"Mg1": {"Vzz_1e21_V_per_m2": -0.61, "asymmetry": 0.71, "isotope": "25Mg", "quadrupole_coupling_size_MHz": 2.92, "highest_NQR_line_MHz": 0.812}, "Mg2": {"Vzz_1e21_V_per_m2": -0.32, "asymmetry": 0.18, "isotope": "25Mg", "quadrupole_coupling_size_MHz": 1.55, "highest_NQR_line_MHz": 0.461}, "Mg3": {"Vzz_1e21_V_per_m2": -0.39, "asymmetry": 0.72, "isotope": "25Mg", "quadrupole_coupling_size_MHz": 1.88, "highest_NQR_line_MHz": 0.521}, "Hf": {"Vzz_1e21_V_per_m2": -11.0, "asymmetry": 0.64, "isotope": "177Hf", "quadrupole_coupling_size_MHz": 895, "highest_NQR_line_MHz": 183}, "Pt1": {"Vzz_1e21_V_per_m2": 9.78, "asymmetry": 0.18, "Vzz_axis": "along c"}, "Pt2": {"Vzz_1e21_V_per_m2": 14.3, "asymmetry": 0.05, "Vzz_axis": "at 57° to its shortest bond (to Mg)"}}}, "ground_state": {"method": "r²SCAN", "program": "dft", "energy_above_hull_meV_per_atom": null, "magnetic_order": "none"}, "notes_on_the_results": {"notes": ["By Löwdin's projections in the DFT code, Pt1's d orbitals hold 9.20 electrons, and dxy + dx²−y² − (dxz + dyz)/2 − dz² is −0.08, with z along the axis of Vzz; Pt2's d orbitals hold 9.29 electrons, and dxy + dx²−y² − (dxz + dyz)/2 − dz² is −0.05, with z along the axis of Vzz. These counts move charge from anions to cations, so they compare only between sites with like neighbours, and to about 0.03 electron. A positive imbalance makes Vzz more positive, but uneven p orbitals, which aren't counted, often outweigh it.", "The gradient at Pt1 and Pt2 is what is left of large parts that cancel.", "At Mg1, Mg2, Mg3 and Hf, a coarser mesh of k-points may change the gradient by up to a quarter, or by 0.04 × 10²¹ V/m² where it is small.", "We haven't compared a gradient at Pt1 and Pt2 with measurement, so the known error doesn't cover it.", "The remaining notes are on the crystal's structure and ground state.", "The crystal's relaxation began in space group P2/m with 12 atoms in the primitive cell, and ended within 0.03 Å of the higher symmetry of space group Cmmm.", "Started from a learned potential's guess instead, DFT relaxes the crystal into another form, with space group P2/m and 15.96 Å³ per atom, which is 4 meV per atom lower.", "We don't give the energy above the hull, which is in doubt."]}, "run_times": {"this_property": ["r²SCAN single point with electric field gradients (12 atoms, 900 k-points): 3.5 min on 4 vCPUs (Intel Xeon).", "r²SCAN single point with electric field gradients on a coarser k-mesh as a check (12 atoms, 480 k-points): 3.1 min on 4 vCPUs (Intel Xeon).", "r²SCAN single point (12 atoms, 480 k-points): 18 s on 16 vCPUs (AMD EPYC).", "Together these used 31 vCPU-minutes."]}}